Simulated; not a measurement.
{"formula": "In2TiO5", "space_group": "Pnma", "property": "point defect", "of": {"defect": "In on Ti's site"}, "method": {"name": "r²SCAN supercell at one k-point, searched from several starting structures in PBEsol, relaxed in VASP, given its energies by single points in our DFT code, corrected for its size, and set against HSE06's band edges", "program": "VASP 6.6.1 for the supercells' structures, with our DFT code for their energies, our DFT code for the band edges and the permittivity, and pydefect 0.10.1 for the correction", "known_error": "This sort of defect wasn't checked systematically, but donors' levels deeper than 0.1 eV were 0.4 eV from measured ones on average, and anion vacancies' 0.6 eV, and localised holes were up to 0.8 eV too deep; formation energies were 0.5 eV off for Schottky and Frenkel pairs, nearly all in halides, and a like calculation of neutral oxygen vacancies was 0.8 eV off. All those tests but the oxygen vacancies' had VASP's energies for the supercells, and not our DFT code's. The cells weren't relaxed again in our DFT code, which would usually change the energies only slightly. A capture's relaxation and emission peak are more sensitive to that."}, "notes": ["Charges from +3 to −1 were calculated, in a supercell of 128 atoms whose images lie 10.1 Å apart. There, at one mean-value k-point, away from Γ, VASP relaxed 14 defect structures with PBEsol, and then, with r²SCAN, the best at each charge that the defect held. A relaxation stops, often at its first step in the second functional, once it is predicted to gain under 4 meV more in the first or 8 meV in the second, and that gain is counted. One that runs out of steps may have up to 50 meV left. The size correction (after Kumagai and Oba) uses a static permittivity of 18 to 28 by axis.", "O₂ is taken as no richer than at 1000 K and 1 bar, and all else is at 0 K.", "Its structure at a charge of +1 isn't described here, and may differ by bonds that are broken or made. Only the nearest neighbours are listed, so longer bonds may be left out. In such a compound of Ti, HSE06's gap may be too wide as well as too narrow, and the levels' depths err with it. The edges' error also passes into the formation energies of charged states, and of those with a shallow or localised carrier.", "The remaining notes are on the crystal's structure and ground state.", "The gap in r²SCAN is typically 20 to 30% too narrow, by our tests."], "caution": "Some of these results are doubtful; see the notes after them.", "values": {"host_band_gap_eV": 3.69, "stable_charges": null, "transition_levels": [{"charges": "+2/+1", "above_valence_band_eV": null, "below_conduction_band_eV": null}, {"charges": "+1/0", "above_valence_band_eV": null, "below_conduction_band_eV": null}, {"charges": "0/-1", "above_valence_band_eV": null, "below_conduction_band_eV": null}], "formation_energy_with_fermi_level_at_valence_band_top_eV": {"+2": null, "+1": null, "0": 2.83, "-1": 3.88}, "formation_energy_with_fermi_level_in_mid_gap_eV": 2.04, "growth_for_these_energies": {"favours_the_defect": "most", "chemical_potentials_from_elements_at_0_K_eV": {"In": -2.98, "Ti": -7.78}, "in_equilibrium_with": ["O₂ gas at 1000 K and 1 bar", "solid In₂O₃ from the Materials Project"]}, "opposite_growth": {"chemical_potentials_from_elements_at_0_K_eV": {"In": 0.0, "Ti": -3.81}, "in_equilibrium_with": ["elemental In", "solid TiO₂ from the Materials Project"], "adds_to_formation_energy_eV": 0.99}, "unpaired_electrons": {"+2": null, "+1": 0, "0": 1, "-1": 0}, "capture_of_a_carrier": {"charge_before": 0, "captures": "electron", "zero_phonon_line_eV": 2.63, "relaxation_energy_eV": 1.02, "mean_phonon_energy_meV": 47, "huang_rhys_factor": 21.9, "classical_barrier_to_nonradiative_capture_eV": 0.63, "emission_peak_if_radiative_eV": 1.61, "emission_width_at_300_K_eV": 0.61}}, "structure": {"cell": {"a": 7.277, "b": 3.5, "c": 14.955}, "sites": [["In", "4c", 0.0999, 0.25, 0.0835], ["In", "4c", 0.1725, 0.25, 0.7395], ["Ti", "4c", 0.1088, 0.25, 0.4222], ["O", "4c", 0.2411, 0.25, 0.3195], ["O", "4c", 0.3464, 0.25, 0.4957], ["O", "4c", 0.3714, 0.25, 0.1487], ["O", "4c", 0.4264, 0.25, 0.9545], ["O", "4c", 0.4391, 0.25, 0.6756]], "relaxed_in": "r²SCAN", "starting_structure": "a calculated one from the Materials Project"}, "ground_state": {"method": "r²SCAN", "program": "our DFT code", "energy_above_hull_meV_per_atom": 0, "magnetic_order": "none"}, "notes_on_the_results": {"notes": ["Aligned by the mean electrostatic potential, HSE06's valence-band top lies 0.70 eV below r²SCAN's, and its conduction-band bottom 0.25 eV above r²SCAN's, whose gap is 2.74 eV with the supercell's settings. Unless it is said below, a deep level stays put while those edges move, so its depth changes by that edge's shift.", "The formation energies and levels are from single points in our DFT code with r²SCAN, at the same k-point, on the structures that VASP relaxed: the perfect cell's and the defect's at charges of +3, +2, +1, 0 and −1, and also as the trapped hole distorts it. The elements' energies are our DFT code's too, as the chemical potentials are. The structures, the spins, the orbitals that decide which states count and the relaxation that follows a capture are VASP's. So are r²SCAN's own gap and band edges above, and the energy by which the perfect crystal traps a carrier, which therefore compares only roughly with the energies here.", "At the level (0/−1) the hole is localised on a single O (one with 4 In neighbours). Its energy is taken from the orbital that it empties, in the distorted cell with that orbital filled, since r²SCAN would spread it out, and moves with the valence-band top from r²SCAN to HSE06.", "At a charge of −1, it has 6 O at 1.99 to 2.37 Å, where Ti had 6 O at 1.81 to 2.27 Å. At a charge of +2, with one unpaired electron and 71% of the atoms' spin on two O, it has 6 O at 1.97 to 2.26 Å, where Ti had 6 O at 1.81 to 2.27 Å, and lies 0.4 Å off the site, and 2 O atoms have moved 0.9 to 1.0 Å off their sites. At a charge of 0 the defect has the localised hole. 79% of its orbital is on one O. The O's 4 bonds to In, of 2.04 to 2.48 Å, lengthen by between 0.06 and 0.66 Å. The O moves 0.42 Å relative to those neighbours.", "At a charge of 0 the defect can capture an electron from the conduction-band bottom, which frees 2.63 eV. The atoms then move, by 4.6 amu^½ Å in mass-weighted distance, and give 1.02 eV to phonons, so the emission peaks at 1.61 eV. Of that relaxation, 0.25 eV is the correction for the cell's size, mostly for the ions' polarisation beyond it. The motion and its forces are only those within the cell. By the forces that set off that motion, the phonons' mean energy is 47 meV, and so the Huang–Rhys factor is 22. That makes the band 0.52 eV wide at half its height in the cold, and 0.61 eV at 300 K. The two states' parabolas cross 0.63 eV up, which is the classical barrier to capture without light. Any error in HSE06's gap passes into these energies. Stiff modes rule the phonons' mean energy, so the Huang–Rhys factor is a lower bound. In our tests in GaN, this method's emission peaks were 0.15 to 0.9 eV too low.", "A state at a charge of +3 isn't counted, since this method can't put a further, loosely held hole on the same footing as the trapped first one.", "The closed shell at a charge of +1 came out unstable beside a stable open one, from whose structure it wasn't started. So a lower form or spin of it may have been missed, and its energy and levels aren't settled. By this method a hole also traps itself in the perfect crystal, by 0.71 eV, so no more than the rest of its depth binds it to the defect.", "These numbers aren't settled, and are only for information. With the Fermi level at the valence-band top, the formation energy came out at 2.37 eV at a charge of +1.", "With two or more holes, this defect may have a lower structure than the search found, since two O atoms can then bond, and not every pair was tried. So the values that this is likeliest to change aren't given, and the others are for the structures that were found."]}, "run_times": {"this_property": ["Our DFT code, r²SCAN single point, 8 runs: from 18 s (32 atoms, 30 k-points) to 2.7 min (128 atoms, 1 k-point) on 4 vCPUs, summing to 12 min.", "Our DFT code, HSE06 single point with band energies (32 atoms, 30 k-points, bands at 3 k-points): 3.9 min on 16 vCPUs (AMD EPYC).", "Our DFT code, r²SCAN single point with band energies (32 atoms, 64 k-points, bands at 4 k-points): 13 s on 16 vCPUs (AMD EPYC).", "Our DFT code, r²SCAN single point with band energies (32 atoms, 64 k-points, bands at 14 k-points): 58 s on 4 vCPUs (Intel Xeon).", "Our DFT code, r²SCAN DFPT Γ-point phonons, permittivity and Born charges with their ground state (32 atoms, 42 k-points, further k-points of its own for the field's response): 1.8 min on 16 vCPUs (AMD EPYC).", "pydefect, finite-size charge corrections, 25 runs: 2 to 6 s each on 4 vCPUs, summing to 64 s.", "Its runs, timed or not, include those on the perfect crystal, and any on an element, but not those behind its hull of competing phases."]}}